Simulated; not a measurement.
{"formula": "HfPdZn", "space_group": "P4/mmm", "property": "relaxed structure and formation energy", "method": {"name": "r²SCAN", "program": "dft", "known_error": "On alloys and other crystals with few anions or none in our tests, it missed measured formation enthalpies by 0.05 eV per atom and volumes by 1.5% on average. Its competing phases and elements may have used any of our builds. Put on one zero, their energies agreed within 0.13 meV per atom in nine of ten, but about one magnetic run in fifty ended in another state."}, "notes": ["A learned potential took the relaxation's first steps, and DFT finished it. No distortion of lower symmetry was looked for, except any that an order of spins or orbitals brings, so the crystal may be unstable against one.", "The values with spin–orbit coupling rest on a further run, with no atom moved. All the others leave it out.", "The hull is built from a list of measured and predicted phases of these elements, in the same method. Most of those were relaxed by a learned potential and then loosely by DFT, which in a few left the potential's cell as it was.", "In our tests the cohesive energies of 22 transition metals missed by 0.4 eV per atom on average, and a compound carries its elements' errors in proportion.", "The states at the Fermi level are averaged over about 0.1 eV.", "A label such as Hf1 counts that element's sites, in the structure's order.", "The formation energy is relative to hcp Hf, fcc Pd (ferromagnetic in r²SCAN, unlike the real metal; the moments lower that metal by about 10 meV per Pd atom) and hcp Zn."], "values": {"formation_energy_eV_per_atom": -0.547, "energy_above_hull_meV_per_atom": 37, "cohesive_energy_eV_per_atom": 4.53, "band_gap_eV": 0.0, "states_at_fermi_level_per_eV_per_atom": 0.29, "unenhanced_sommerfeld_coefficient_mJ_per_K2_per_mol_of_atoms": 0.68, "density_g_per_cm3": 11.73, "volume_Å3_per_atom": 16.54, "magnetic_order": "none", "formation_energy_with_spin_orbit_eV_per_atom": -0.547, "band_gap_with_spin_orbit_eV": 0.0, "states_at_fermi_level_with_spin_orbit_per_eV_per_atom": 0.29, "dimensions_of_bonding": 3, "is_polar": false, "nearest_neighbours_Å": {"Pd–Zn": 2.71, "Hf–Pd": 2.82, "Hf–Zn": 2.84}, "neighbours": {"Hf1": "8 Zn at 2.84 Å, 2 Pd at 2.91 Å and 4 Hf at 3.34 Å", "Hf2": "8 Pd at 2.82 Å, 2 Zn at 2.88 Å and 4 Hf at 3.34 Å", "Pd": "4 Zn at 2.71 Å, 5 Hf (4 at 2.82 and 1 at 2.91 Å) and 1 Pd at 3.09 Å", "Zn": "4 Pd at 2.71 Å, 5 Hf (4 at 2.84 and 1 at 2.88 Å) and 1 Zn at 3.17 Å"}, "lowest_mixture_of_other_formulas": [{"formula": "Hf2Pd3Zn", "space_group": "P4mm", "share_of_atoms": 0.667, "formation_energy_eV_per_atom": -0.731, "structure_is_from": "OQMD"}, {"formula": "HfZn2", "space_group": "Fd-3m", "share_of_atoms": 0.333, "formation_energy_eV_per_atom": -0.288, "structure_is_from": "the Materials Project"}], "energy_above_that_mixture_meV_per_atom": 36}, "structure": {"cell": {"a": 3.335, "c": 8.919}, "sites": [["Hf", "1a", 0, 0, 0], ["Hf", "1d", 0.5, 0.5, 0.5], ["Pd", "2g", 0, 0, 0.3267], ["Zn", "2h", 0.5, 0.5, 0.1776]], "relaxed_in": "r²SCAN", "before_relaxation": {"source": "a calculated one from the Open Quantum Materials Database", "space_group": "P4/mmm", "cell": {"a": 3.363, "c": 8.946}, "sites": [["Hf", "1a", 0, 0, 0], ["Hf", "1d", 0.5, 0.5, 0.5], ["Pd", "2g", 0, 0, 0.3279], ["Zn", "2h", 0.5, 0.5, 0.1773]]}}, "notes_on_the_results": {"notes": ["The crystal lies 37 meV per atom above another structure of this formula, one from OQMD in space group Cmcm. That structure has a formation energy of −0.584 eV per atom and 16.9 Å³ per atom, and is listed with 6 atoms in its primitive cell. On its own mesh of k-points, that structure's gap is zero in r²SCAN.", "No lower state came from starting with parallel or opposed spins.", "Its electrons could fill whole bands, but these overlap the next by at least 1.25 eV."]}, "run_times": {"relaxation_and_ground_state": ["The learned potential PET-MAD, first guess at the structure, which DFT may not use (6 atoms): 9 s on 4 vCPUs (AMD EPYC).", "r²SCAN single point, 12 runs: from 6 s (6 atoms, 384 k-points, light settings) to 44 s (12 atoms, 200 k-points, spin-polarised, light settings) on 4 vCPUs, summing to 3.4 min.", "r²SCAN relaxation (6 atoms, 384 k-points, 5 steps): 21 s on 4 vCPUs (Intel Xeon).", "r²SCAN single point with band energies (6 atoms, 432 k-points, bands at 205 k-points): 32 s on 4 vCPUs (Intel Xeon).", "r²SCAN single point with density of states (6 atoms, 216 k-points, 1,728-point k-mesh for the density of states): 23 s on 4 vCPUs (Intel Xeon).", "r²SCAN+SOC single point with density of states (6 atoms, 216 k-points, 1,728-point k-mesh for the density of states): 22 s on 16 vCPUs (Intel Xeon).", "Together these used 25 vCPU-minutes."]}}